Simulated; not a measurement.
{"formula": "Na6AgCl8", "space_group": "Fm-3m", "property": "orbital make-up of the electronic states", "method": {"name": "r²SCAN, with Löwdin's projections of the states", "program": "our DFT code", "known_error": "In our tests on 61 crystals, our DFT code and VASP agreed within 0.05 eV on a centre and 1 point on a share nine times in ten, but another choice of orbitals often changes a share by 10 to 60% of itself, and typically moves a centre by 0.1 eV, or by 0.3 for an early metal's d and 0.7 for a metal's p."}, "notes": ["Our DFT code projects the states on free atoms' orbitals, made orthogonal by Löwdin's method, and our own script averages over energy, so counts and shares are approximate.", "A shell's centre is the mean energy of the middle 80% of its filled states, over all its element's atoms, and its marks are the means around their 10% and 90% points. Its count includes its share of the bonds, so a formally empty shell has one too.", "Energies are from the Fermi level, and states are counted down to −12 eV, or −17 for Cl 3p. A shell may have gaps between its marks, so its centre is a mean and needn't be a level. Weight in a distant band can pull a mark far out, and the centre too.", "Densities of states are of both spins, and are converged to about 5%, except beside narrow peaks and in dips. Those at the Fermi level are averaged over about 0.1 eV, so beside a steep edge they take in its tail.", "The rest of the states lies in shells that aren't named, such as most elements' outer s, or in no orbital, as between the atoms. Most metals' empty p shells aren't projected on, so their neighbours' counts and shares take in part of that weight.", "The remaining notes are on the crystal's structure and ground state.", "Without a U, r²SCAN can turn an insulating oxide or halide with moments into a metal.", "r²SCAN can give a metal moments that are too large, or that the real one lacks, and can choose the wrong order."], "caution": "The crystal's structure or ground state is in some doubt; see the notes after the results.", "values": {"filled_shells": {"Ag 4d": {"electrons_per_atom": 9.6, "centre_eV": -3.15, "lower_mark_eV": -4.1, "upper_mark_eV": -1.0}, "Cl 3p": {"electrons_per_atom": 5.7, "centre_eV": -2.15, "lower_mark_eV": -3.4, "upper_mark_eV": -1.3}}, "states_at_the_fermi_level_per_eV_per_atom": 0.42, "mean_states_per_eV_per_atom_in_ranges_from_the_fermi_level": {"−1.5 to 0 eV": 0.33, "−0.3 to 0 eV": 0.23, "0 to 0.3 eV": 0.21, "0 to 1.5 eV": 0.042}, "shares_at_the_fermi_level_percent": {"Cl 3p": 64, "Ag 4d": 35, "the rest": 1}, "states_at_the_fermi_level_per_eV_per_atom_of_its_element": {"Ag 4d": 2.17, "Cl 3p": 0.5}}, "structure": {"cell": {"a": 11.166}, "sites": [["Na", "24d", 0, 0.25, 0.25], ["Ag", "4a", 0, 0, 0], ["Cl", "8c", 0.25, 0.25, 0.25], ["Cl", "24e", 0.2356, 0, 0]], "relaxed_in": "r²SCAN", "starting_structure": "a calculated one, made by putting other elements into a structure from the Materials Project or the Crystallography Open Database and relaxing it with the learned potential PET-OMat"}, "ground_state": {"method": "r²SCAN", "program": "our DFT code", "energy_above_hull_meV_per_atom": 16, "magnetic_order": "ferromagnetic"}, "notes_on_the_results": {"notes": ["Within 1.5 eV of the Fermi level the density of states, per eV and atom and averaged over about 0.1 eV, is highest (2.40) at the lower end of that range. Within 1.5 eV of the Fermi level it is lowest (0.000) at the upper end of that range.", "The remaining notes are on the crystal's structure and ground state.", "The Ag ions lie on a symmetry axis and, by a rough count from the net moment, may have their d level partly filled. Uniform strains that split it led to no clearly lower state, but no run started from a Jahn–Teller distortion that alternates from ion to ion. So r²SCAN could have missed a gap that needs such a distortion, or an order of the orbitals or charges.", "The ground state's Fermi level lies about 0.1 eV below a gap of about 4.4 eV, with 1 hole between them for every 15 atoms."]}, "run_times": {"this_property": ["Our DFT code, r²SCAN single point with density of states (15 atoms, 6×6×6 k-mesh, 10×10×10 k-mesh for the density of states, spin-polarised): 33 s on 16 vCPUs (Intel Xeon)."]}}